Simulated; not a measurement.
{"formula": "LiMn(PO4)(OH)", "space_group": "P-1", "property": "altermagnetism and spin splitting", "method": {"name": "r²SCAN+U (U = 1.7 eV on Mn)", "program": "dft", "known_error": "Its classing of a given order agreed with a second analysis for all 137 antiferromagnets in our tests, so it is as sure as the calculated order and structure."}, "notes": ["The remaining notes are on the crystal's structure and ground state.", "In our tests on oxides, the gap in r²SCAN with a U missed measured ones by 0.5 eV on average, and was about as often too wide as too narrow.", "r²SCAN+U can choose the wrong magnetic order, or give one to a crystal that really has none."], "values": {"is_altermagnet": false, "largest_spin_moment_within_a_sphere_μB": 3.4}, "structure": {"cell": {"a": 5.116, "b": 5.469, "c": 7.145, "alpha": 106.31, "beta": 108.09, "gamma": 101.35}, "sites": [["Li", "2i", 0.2496, 0.6146, 0.1771], ["Mn", "1a", 0, 0, 0], ["Mn", "1b", 0, 0, 0.5], ["H", "2i", 0.3583, 0.0808, 0.3468], ["P", "2i", 0.3284, 0.6247, 0.7652], ["O", "2i", 0.1219, 0.6407, 0.8805], ["O", "2i", 0.1553, 0.9613, 0.2768], ["O", "2i", 0.2847, 0.7674, 0.6087], ["O", "2i", 0.3148, 0.3287, 0.6614], ["O", "2i", 0.3561, 0.2528, 0.0658]], "relaxed_in": "r²SCAN+U (U = 1.7 eV on Mn)", "starting_structure": "a calculated one from the Materials Project"}, "ground_state": {"method": "r²SCAN+U", "program": "dft", "energy_above_hull_meV_per_atom": 0, "magnetic_order": "antiferromagnetic"}, "notes_on_the_results": {"notes": ["In the calculated order, spins are parallel out to 3.57 Å, and opposed in all of the Mn1–Mn1 pairs at 5.12 Å and in all of the Mn2–Mn2 pairs at 5.12 Å. An element's sites are numbered as they come in the structure. The real crystal's pattern can be another.", "It isn't an altermagnet, since a translation takes one spin's atoms to the other's, which makes the two spins' bands the same at every k-point. None of the orders that were searched is one."]}}